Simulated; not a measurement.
{"material": "amorphous SiO₂/largely crystalline HfO₂ with an oxide layer of P, at 10.9×10¹⁴ cations/cm²", "family": "thinner and thicker dipole layers between amorphous silica and largely crystalline hafnia", "design": {"dopant": "P", "codopant": null, "share": 50, "cations": 12}, "added_cations_1e14_per_cm2": {"P": 10.88}, "method": "Learned potentials made this structure. NEP89 quenched the two films, and PET-MAD relaxed them, and then, with every mass set to 25 u, melted the middle of the stack at 5000 K, held it at 3200 K for 4.5 ps, cooled it to 1400 K in 9 ps and then to 100 K, and relaxed it. r²SCAN at 500 eV (PAW, Γ point, dipole correction) then relaxed it for up to 12 steps, towards 0.12 eV/Å. Atoms tagged 0 stayed where the potentials put them, and those tagged 2 moved as one body. The undoped stacks' and crystalline oxides' values were calculated beforehand in the DFT code, with the same PAW files. A threshold shift is the vacuum step of a blank, which is the same stack with a layer of HfO₂, less this stack's. In trials with P alone, at eight cations a cell, no chain of bonds joined the silica to the hafnia in 3 of 16 cells. The shift of such a cell is that of two separate faces with the oxide between them, and not of a bonded gate stack. The blank's layer has as many cations as this one. What HSE06 adds to the blank is taken from a blank with eight. No cell was tested for whether bonds still join the silica to the hafnia.", "check_against_measurements": "At this dose the method failed its check. With La, Al and Y, mean shifts from the blank were 0.37 V off, where predicting no shift gives 0.29, though the three came out in the measured order. From the stack with no layer, which wasn't the check's zero, they were 0.20 V off. The measured values were interpolated or scaled from other doses, and the other elements and quantities are unchecked at this one. No measured shift was compared for P.", "limits": "There is no silicon channel, gate metal or fixed charge, and the layer was put at the interface by hand. The potentials have no explicit long-range electrostatics. PET-MAD's energies favour large dipoles more than r²SCAN's do, so it probably exaggerates differences between layers. The slab's free faces can set its gap. The melt's height is fixed by an assumed volume for each oxide, which the added thickness mostly repeats.", "note": "This is one small glass. Its step scatters from glass to glass by 0.6 to 1.2 V, depending on the layer, so only the mean of many is a prediction. A state's shares are as the DFT code divides it among the atoms, and another division would give other shares.", "zero_of_the_shifts": "The blank only adds HfO₂ to HfO₂, which should shift nothing, yet its vacuum step lies 0.41 ± 0.05 V from that of the stack with no layer, for an unknown cause. So the zero of these shifts is unsure by about that much, and those from the blank were mostly more negative than the measured ones.", "threshold_shift_of_all_cells_V": {"mean": -1.039, "standard_error": 0.156, "cells": 119, "mean_from_the_stack_with_no_layer": -0.634}, "r2SCAN": {"vacuum_step_hafnia_less_silica_eV": 0.869, "slab_gap_eV": 2.764, "highest_filled_state_shares": {"Si": 0.0, "O": 0.94, "Hf": 0.01, "P": 0.04}, "lowest_empty_state_shares": {"Si": 0.28, "O": 0.71, "Hf": 0.0, "P": 0.01}, "threshold_shift_V": -2.804, "largest_force_left_eV_per_angstrom": 0.076, "dopants": {"P": {"effective_coordination_number": 3.84, "oxygen_bond_angstrom": 1.532, "share_of_its_oxygens_on_Si": 0.21, "share_of_its_oxygens_on_Hf": 0.58}}, "Si_O_Si_bridges": 43, "oxygens_on_one_Si": 10, "O_O_bonds": 0}, "structure_from_the_learned_potentials": {"cell_angstrom": [10.5, 10.5, 32.0], "elements": "Si O Si Si Si O O Si O O Si O O O O O Si O Si O O O O Si O Si Si O O O O Si O O O Si Si Si O O O Si Si Si Si O Si O O O O O O Si O O Si O O O O O O O O O Si O O Si O O Hf Hf O O O O Hf O Hf O O O O O O O Hf O O O O Hf Hf O O O Hf Hf O O Hf Hf O O O Hf O O O O O O O Hf Hf O Hf O O O O O O O O Hf O Hf O Hf Hf O O Hf O Hf O Hf O Hf Hf O O O P O P O P O P O O O O P O P P O P P O O O O P O O O P O O O O O O O P O O O O O", "tags": "000101000001100001110101011000110100001110110110101011000011010011101011212221211122111211212222122122212211221122212211112211121211211221221111111111111111111111111111111111111111111111", "positions_angstrom": [[4.517, 4.554, 6.115], [3.075, 4.313, 6.809], [4.161, 9.939, 6.133], [6.847, 6.831, 10.835], [8.043, 7.101, 6.198], [4.205, 0.389, 10.171], [4.951, 3.144, 5.459], [3.866, 0.668, 8.613], [1.1, 3.578, 8.476], [8.564, 9.489, 8.564], [5.426, 1.963, 6.476], [9.077, 10.186, 11.101], [0.048, 1.494, 12.153], [9.339, 2.092, 8.204], [1.422, 2.11, 6.368], [8.844, 5.83, 5.602], [1.598, 0.598, 6.949], [6.037, 7.042, 12.266], [5.882, 0.58, 13.762], [7.384, 8.287, 10.461], [9.036, 8.365, 6.26], [4.228, 2.833, 10.757], [6.899, 2.22, 7.042], [8.1, 4.216, 11.197], [2.257, 0.732, 8.427], [4.921, 4.078, 11.458], [8.802, 8.952, 10.075], [7.51, 6.721, 7.696], [4.508, 1.939, 7.83], [8.569, 0.456, 6.307], [0.832, 9.24, 12.066], [0.411, 7.68, 11.755], [5.689, 4.797, 7.222], [3.822, 5.257, 11.178], [2.621, 10.382, 5.913], [6.006, 6.187, 7.995], [9.541, 4.578, 6.317], [8.461, 1.982, 6.822], [1.627, 6.621, 11.496], [5.912, 6.235, 9.634], [1.493, 3.894, 11.779], [9.264, 9.726, 7.097], [3.967, 1.383, 11.411], [2.372, 5.268, 11.936], [1.624, 3.633, 6.923], [6.101, 7.352, 14.929], [10.203, 10.419, 12.239], [5.227, 0.574, 5.661], [6.474, 3.958, 11.033], [0.638, 4.596, 6.058], [2.478, 1.408, 11.984], [5.017, 7.252, 7.274], [9.654, 10.185, 13.775], [6.386, 8.06, 13.483], [9.304, 4.631, 7.951], [4.519, 5.859, 5.124], [5.155, 7.275, 5.647], [0.322, 10.137, 7.141], [9.639, 8.144, 15.266], [5.704, 9.496, 13.394], [6.736, 7.377, 5.263], [8.099, 5.831, 11.158], [4.384, 8.617, 5.226], [4.37, 9.854, 7.772], [9.982, 7.848, 10.411], [9.322, 3.668, 10.278], [1.335, 2.413, 12.49], [8.979, 3.137, 5.801], [3.494, 3.356, 15.155], [10.008, 3.449, 8.836], [4.933, 1.238, 12.656], [9.126, 2.557, 14.756], [3.813, 2.924, 25.355], [0.539, 9.296, 21.332], [9.056, 1.513, 24.87], [3.815, 1.551, 26.83], [2.066, 4.041, 25.053], [5.827, 4.092, 19.504], [0.314, 2.927, 25.351], [10.284, 6.981, 18.451], [5.34, 1.298, 22.795], [1.583, 2.599, 16.588], [5.561, 1.513, 24.869], [3.811, 6.811, 26.801], [9.67, 5.077, 20.068], [6.077, 5.859, 21.234], [9.451, 10.215, 22.214], [2.068, 9.298, 25.041], [2.161, 6.574, 22.721], [3.742, 2.604, 23.013], [7.313, 4.372, 26.874], [6.309, 3.01, 22.614], [3.81, 4.369, 26.876], [0.316, 8.181, 25.322], [5.561, 5.519, 26.439], [9.062, 4.038, 25.059], [8.197, 0.656, 20.26], [3.819, 9.607, 26.86], [9.066, 0.257, 26.447], [5.44, 7.028, 22.723], [5.561, 4.039, 25.063], [0.315, 4.372, 26.868], [7.316, 8.178, 25.326], [9.863, 3.998, 21.847], [0.312, 6.811, 26.793], [5.559, 6.766, 24.847], [1.816, 6.009, 20.771], [5.109, 4.042, 21.446], [5.57, 9.296, 25.044], [2.065, 6.771, 24.843], [4.899, 1.75, 20.677], [7.112, 0.368, 22.462], [7.31, 1.553, 26.831], [0.317, 9.609, 26.86], [0.315, 1.552, 26.821], [9.102, 6.815, 22.757], [3.817, 8.179, 25.323], [7.31, 6.812, 26.802], [0.695, 3.128, 18.415], [0.346, 5.549, 22.839], [7.304, 7.788, 23.192], [2.528, 8.542, 21.096], [9.057, 6.768, 24.844], [7.32, 9.608, 26.865], [7.432, 2.544, 17.012], [0.501, 8.078, 23.038], [0.668, 3.032, 20.488], [2.065, 5.519, 26.432], [3.708, 7.907, 23.295], [7.31, 2.925, 25.356], [8.319, 5.105, 22.46], [6.71, 0.827, 16.971], [9.063, 5.519, 26.434], [3.993, 5.483, 22.643], [0.633, 2.938, 23.124], [5.568, 0.257, 26.448], [2.069, 1.515, 24.868], [5.968, 5.95, 19.206], [9.066, 9.296, 25.042], [2.069, 0.257, 26.445], [1.988, 4.681, 18.605], [1.986, 2.296, 21.871], [8.434, 4.043, 16.12], [2.836, 1.724, 19.212], [4.859, 4.008, 13.138], [1.506, 0.441, 21.643], [2.238, 2.212, 15.299], [9.21, 5.669, 14.899], [2.698, 5.19, 19.842], [5.633, 0.878, 15.287], [4.192, 1.14, 19.433], [6.97, 3.608, 14.463], [5.757, 6.316, 16.035], [4.617, 5.48, 15.247], [10.136, 7.046, 13.042], [7.852, 9.939, 15.498], [1.371, 2.746, 14.083], [8.76, 9.215, 14.583], [8.513, 3.393, 12.522], [7.953, 2.69, 13.797], [3.901, 9.25, 21.107], [8.81, 2.21, 22.048], [3.94, 4.51, 14.27], [8.439, 0.775, 21.84], [10.174, 9.772, 19.54], [3.911, 6.024, 19.465], [1.128, 6.603, 15.076], [4.007, 10.064, 19.755], [10.256, 6.732, 14.626], [5.047, 8.249, 21.044], [5.214, 6.926, 17.278], [9.899, 1.517, 18.543], [9.172, 0.292, 19.044], [2.81, 5.269, 13.559], [2.772, 0.879, 15.082], [7.875, 6.555, 19.157], [7.357, 1.312, 13.342], [9.54, 7.458, 20.838], [6.884, 5.409, 16.429], [4.111, 10.241, 22.241], [9.405, 6.513, 19.524], [9.838, 4.074, 17.423], [3.15, 3.933, 20.693], [7.978, 8.408, 13.479], [5.154, 1.088, 18.243], [8.151, 10.296, 18.036]]}, "structure_after_r2SCAN": {"cell_angstrom": [10.5, 10.5, 32.0], "elements": "Si O Si Si Si O O Si O O Si O O O O O Si O Si O O O O Si O Si Si O O O O Si O O O Si Si Si O O O Si Si Si Si O Si O O O O O O Si O O Si O O O O O O O O O Si O O Si O O Hf Hf O O O O Hf O Hf O O O O O O O Hf O O O O Hf Hf O O O Hf Hf O O Hf Hf O O O Hf O O O O O O O Hf Hf O Hf O O O O O O O O Hf O Hf O Hf Hf O O Hf O Hf O Hf O Hf Hf O O O P O P O P O P O O O O P O P P O P P O O O O P O O O P O O O O O O O P O O O O O", "tags": "000101000001100001110101011000110100001110110110101011000011010011101011212221211122111211212222122122212211221122212211112211121211211221221111111111111111111111111111111111111111111111", "positions_angstrom": [[4.517, 4.554, 6.115], [3.075, 4.313, 6.809], [4.161, 9.939, 6.133], [6.836, 6.854, 10.836], [8.043, 7.101, 6.198], [4.23, 0.361, 10.154], [4.951, 3.144, 5.459], [3.866, 0.668, 8.613], [1.1, 3.578, 8.476], [8.564, 9.489, 8.564], [5.426, 1.963, 6.476], [9.093, 10.18, 11.076], [0.061, 1.504, 12.08], [9.339, 2.092, 8.204], [1.422, 2.11, 6.368], [8.844, 5.83, 5.602], [1.598, 0.598, 6.949], [6.004, 7.096, 12.229], [5.889, 0.624, 13.742], [7.396, 8.288, 10.432], [9.036, 8.365, 6.26], [4.26, 2.801, 10.643], [6.899, 2.22, 7.042], [8.087, 4.215, 11.148], [2.257, 0.732, 8.427], [4.968, 4.086, 11.249], [8.818, 8.944, 10.07], [7.51, 6.721, 7.696], [4.508, 1.939, 7.83], [8.569, 0.456, 6.307], [0.876, 9.258, 11.976], [0.46, 7.693, 11.678], [5.689, 4.797, 7.222], [3.828, 5.229, 10.961], [2.621, 10.382, 5.913], [6.006, 6.187, 7.995], [9.541, 4.578, 6.317], [8.461, 1.982, 6.822], [1.675, 6.639, 11.394], [5.908, 6.258, 9.619], [1.509, 3.916, 11.63], [9.264, 9.726, 7.097], [3.995, 1.389, 11.376], [2.421, 5.27, 11.796], [1.624, 3.633, 6.923], [6.034, 7.441, 14.881], [10.237, 10.424, 12.198], [5.227, 0.574, 5.661], [6.511, 3.918, 10.774], [0.638, 4.596, 6.058], [2.482, 1.436, 11.865], [5.017, 7.252, 7.274], [9.691, 10.162, 13.718], [6.38, 8.113, 13.446], [9.304, 4.631, 7.951], [4.519, 5.859, 5.124], [5.155, 7.275, 5.647], [0.322, 10.137, 7.141], [9.677, 8.118, 15.179], [5.726, 9.556, 13.32], [6.736, 7.377, 5.263], [8.065, 5.831, 11.16], [4.384, 8.617, 5.226], [4.37, 9.854, 7.772], [10.01, 7.843, 10.339], [9.355, 3.69, 10.276], [1.345, 2.447, 12.375], [8.979, 3.137, 5.801], [3.662, 3.259, 14.83], [10.008, 3.449, 8.836], [4.929, 1.304, 12.644], [9.14, 2.581, 14.703], [3.65, 3.232, 25.266], [0.376, 9.589, 21.309], [8.893, 1.821, 24.781], [3.652, 1.86, 26.74], [1.903, 4.35, 24.964], [5.668, 4.343, 19.461], [0.151, 3.236, 25.262], [10.025, 7.243, 18.308], [5.194, 1.55, 22.727], [1.754, 2.758, 16.405], [5.399, 1.822, 24.78], [3.648, 7.12, 26.711], [9.428, 5.377, 19.965], [5.893, 6.102, 21.218], [9.27, 10.578, 22.052], [1.905, 9.607, 24.952], [1.992, 6.867, 22.637], [3.601, 2.883, 22.918], [7.151, 4.68, 26.785], [6.129, 3.26, 22.512], [3.647, 4.678, 26.786], [0.154, 8.49, 25.232], [5.399, 5.828, 26.35], [8.899, 4.347, 24.97], [8.272, 1.096, 19.988], [3.656, 9.916, 26.77], [8.903, 0.566, 26.358], [5.278, 7.332, 22.651], [5.398, 4.348, 24.974], [0.153, 4.68, 26.779], [7.153, 8.487, 25.236], [9.686, 4.319, 21.705], [0.15, 7.12, 26.704], [5.396, 7.075, 24.758], [1.601, 6.238, 20.682], [4.896, 4.304, 21.407], [5.408, 9.605, 24.955], [1.903, 7.08, 24.754], [4.609, 2.011, 20.578], [6.898, 0.68, 22.04], [7.148, 1.862, 26.742], [0.155, 9.918, 26.77], [0.152, 1.861, 26.731], [8.925, 7.104, 22.682], [3.655, 8.488, 25.234], [7.148, 7.12, 26.713], [0.873, 3.145, 18.337], [0.174, 5.851, 22.733], [7.132, 8.095, 23.091], [2.343, 8.771, 21.059], [8.895, 7.076, 24.755], [7.157, 9.917, 26.776], [7.442, 2.638, 17.006], [0.303, 8.388, 22.977], [0.53, 3.211, 20.357], [1.902, 5.828, 26.343], [3.554, 8.206, 23.201], [7.148, 3.234, 25.267], [8.162, 5.385, 22.386], [6.669, 0.947, 16.982], [8.9, 5.828, 26.345], [3.778, 5.777, 22.559], [0.423, 3.248, 23.03], [5.406, 0.566, 26.359], [1.906, 1.824, 24.779], [5.782, 6.197, 19.203], [8.903, 9.605, 24.953], [1.906, 0.566, 26.356], [1.866, 4.914, 18.51], [1.806, 2.576, 21.878], [8.533, 4.085, 16.115], [2.758, 1.987, 18.844], [5.037, 4.122, 12.912], [1.388, 0.721, 21.556], [2.302, 2.252, 15.124], [9.344, 5.632, 14.795], [2.512, 5.436, 19.776], [5.641, 0.916, 15.267], [4.035, 1.356, 19.316], [6.938, 3.591, 14.472], [5.796, 6.326, 15.942], [4.748, 5.413, 15.098], [10.162, 7.065, 12.94], [7.869, 9.923, 15.426], [1.407, 2.832, 13.943], [8.781, 9.196, 14.527], [8.436, 3.416, 12.49], [7.931, 2.711, 13.794], [3.707, 9.503, 21.042], [8.602, 2.553, 21.911], [4.085, 4.498, 14.073], [8.284, 1.129, 21.592], [10.121, 9.942, 19.462], [3.735, 6.278, 19.451], [1.236, 6.658, 14.896], [3.685, 10.331, 19.681], [10.334, 6.739, 14.525], [4.868, 8.523, 20.917], [5.124, 6.857, 17.15], [10.042, 1.542, 18.197], [9.209, 0.473, 18.854], [2.93, 5.257, 13.39], [2.72, 0.88, 14.882], [7.65, 6.902, 19.113], [7.365, 1.327, 13.31], [9.385, 7.749, 20.754], [7.022, 5.55, 16.278], [3.961, 10.5, 22.159], [9.191, 6.82, 19.434], [9.956, 4.085, 17.341], [2.95, 4.163, 20.622], [7.985, 8.392, 13.419], [5.117, 1.189, 18.234], [8.144, 10.402, 17.924]]}, "run_times": ["melt and quench of 2 cells with the learned potential PET-MAD, 64 runs (186 atoms): 3,452 to 8,199 s each on 4 vCPUs (AMD EPYC, Intel Xeon).", "r²SCAN relaxation, 126 runs (186 atoms): 158 to 898 s each on 16 vCPUs (AMD EPYC, Intel Xeon).", "HSE06 single point, 4 runs (186 atoms): 742 to 1,096 s each on 16 vCPUs (AMD EPYC)."]}